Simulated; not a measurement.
{"formula": "K3TlF4", "space_group": "Amm2", "property": "refractive index and optical absorption", "method": {"name": "r²SCAN with spin–orbit coupling, by independent particles, with the shift that would give HSE06's gap without the coupling, and without excitons, local fields or phonons", "program": "dft", "known_error": "In our tests it missed 15 measured gaps of compounds of Tl, Pb or Bi by 0.4 eV on average, mostly too low, and eight refractive indices were 4% too high."}, "notes": ["Each transition is smeared by 0.1 eV, which limits how well an onset is placed.", "In our tests on five halides of Tl or Pb, HSE06's gap with the coupling was 0.4 to 1.0 eV narrower than the measured one.", "The remaining notes are on the crystal's structure and ground state.", "Without spin–orbit coupling, the gap in r²SCAN of a halide of Tl or Pb is typically about 10% too narrow.", "With spin–orbit coupling a gap in r²SCAN is usually too narrow, so it needn't be nearer the real one than the gap without."], "values": {"refractive_index_at_long_wavelengths": 1.61, "electronic_permittivity": 2.59, "refractive_index_at_589_nm": 1.64, "birefringence_at_long_wavelengths": 0.002, "birefringence_at_589_nm": 0.003, "abbe_number": 26, "onset_of_direct_absorption_at_1_per_μm_eV": 4.29, "onset_above_band_gap_eV": 0.04, "onset_of_direct_absorption_at_10_per_μm_eV": 4.86, "direct_absorption_at_589_nm_per_μm": 0, "efficiency_of_an_ideal_solar_cell_0.5_μm_thick_by_direct_absorption_percent": 0.0}, "structure": {"cell": {"a": 5.379, "b": 7.663, "c": 7.616}, "sites": [["K", "2a", 0, 0, 0], ["K", "4e", 0.5, 0.2477, 0.247], ["Tl", "2a", 0, 0, 0.5114], ["F", "2b", 0.5, 0, 0.4943], ["F", "2b", 0.5, 0, 0.9939], ["F", "4d", 0, 0.228, 0.2675]], "relaxed_in": "r²SCAN", "starting_structure": "a calculated one from the Open Quantum Materials Database"}, "ground_state": {"method": "r²SCAN", "program": "dft", "energy_above_hull_meV_per_atom": 17, "magnetic_order": "none"}, "notes_on_the_results": {"notes": ["Every transition is moved up by 0.68 eV, which without the coupling would make the least direct gap 5.21 eV, as in HSE06. The coupling narrows r²SCAN's least direct gap by 0.92 eV, to 3.61 eV, which the shift makes 4.29 eV. It narrows r²SCAN's band gap by 0.42 eV, and the same change turns the 4.68 eV in HSE06 into 4.25 eV.", "Up to 11 eV, the mean ε₂, smoothed by 0.1 eV, has peaks of 3.0 at 5.9 eV, 1.7 at 7.5 eV and 1.4 at 8.6 eV.", "Without the coupling, by the same functional and shift, absorption would reach 1 per μm at 5.21 eV, which is 0.53 eV above its band gap of 4.68 eV; the index at 589 nm would be 1.62; the Abbe number would be 29.6; a film's efficiency would be 0.0%.", "The remaining notes are on the crystal's structure and ground state.", "The crystal's relaxation began in space group Pm with 8 atoms in the primitive cell, and ended within 0.03 Å of the higher symmetry of space group Amm2."]}, "run_times": {"this_property": ["r²SCAN single point, 2 runs (8 atoms): 9 s (54 k-points) and 25 s (250 k-points) on 4 vCPUs (Intel Xeon).", "HSE06 single point with band energies (8 atoms, 36 k-points, bands at 6 k-points): 11 s on 16 vCPUs (Intel Xeon).", "r²SCAN+SOC single point with band energies (8 atoms, 54 k-points, with a search for the band edges over many further k-points): 16 s on 16 vCPUs (Intel Xeon).", "r²SCAN+SOC single point with independent-particle optics (8 atoms, 128 k-points, 3,456-point k-mesh for the optics, 130 bands): 6.2 min on 16 vCPUs (Intel Xeon).", "r²SCAN single point with independent-particle optics (8 atoms, 128 k-points, 3,456-point k-mesh for the optics, 65 bands): 2.3 min on 16 vCPUs (Intel Xeon).", "r²SCAN single point with independent-particle optics (8 atoms, 108 k-points, 65 bands, k·p interpolation between the k-points): 56 s on 4 vCPUs (Intel Xeon).", "Together these used 2.5 vCPU-hours."]}}